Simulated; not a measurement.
{"formula": "Mn2Pd2PtAu2", "space_group": "C2/m", "property": "altermagnetism and spin splitting", "method": {"name": "r²SCAN", "program": "dft", "known_error": "Its classing of a given order agreed with a second analysis for all 137 antiferromagnets in our tests, so it is as sure as the calculated order and structure."}, "notes": ["In the calculated order, spins are opposed in all of the Mn–Mn pairs at 2.89 Å and in none at 3.77 Å. The real crystal's pattern can be another.", "The values leave out spin–orbit coupling.", "The remaining notes are on the crystal's structure and ground state.", "r²SCAN can give a metal moments that are too large, or that the real one lacks, and can choose the wrong order."], "caution": "The crystal's structure or ground state is in some doubt; see the notes after the results.", "structure": {"cell": {"a": 8.658, "b": 4.012, "c": 6.414, "beta": 100.35}, "sites": [["Mn", "4i", 0.29, 0, 0.8567], ["Pd", "4i", 0.421, 0, 0.2675], ["Pt", "2a", 0, 0, 0], ["Au", "4i", 0.1405, 0, 0.4278]], "relaxed_in": "r²SCAN", "starting_structure": "a calculated one from the Alexandria database"}, "values": {"is_altermagnet": false, "largest_spin_moment_within_a_sphere_μB": 4.15}, "ground_state": {"method": "r²SCAN", "program": "dft", "energy_above_hull_meV_per_atom": 55, "magnetic_order": "antiferromagnetic"}, "notes_on_the_results": {"notes": ["It isn't an altermagnet, since a translation takes one spin's atoms to the other's, which makes the two spins' bands the same at every k-point. None of the orders that were searched is one.", "The remaining notes are on the crystal's structure and ground state.", "The crystal's relaxation moved far from the starting structure."]}}